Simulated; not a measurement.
{"material": "amorphous Al₆₂Zr₃₃Ti₅ oxide", "family": "amorphous high-κ oxides", "design": {"base": "Al", "second": "Zr", "second_percent": 33, "third": "Ti", "third_percent": 5, "fourth": null, "fourth_percent": 0, "nitrogen": 0}, "nominal_atomic_percent": {"Al": 23.05, "O": 62.83, "Ti": 1.86, "Zr": 12.27}, "method": "One cell of this glass, which learned potentials quenched from the melt and DFT then relaxed. One cell's values scatter about the glass's. Springs kept the hot anions from pairing. So fast a quench leaves more disorder than a real glass has, and the composition may really crystallise or unmix. VASP then calculated the cells in r²SCAN+rVV10 at one k-point, without spin. A cell counts as relaxed if no force is over 0.15 eV/Å. A learned potential proposes how the ions follow a strain or a field, and directions in which it slides are pinned. That can leave one cell's modulus a fifth too high. The moduli are Voigt's averages, an upper bound. Neighbours are counted within 1.32 times the cation's usual distance to its three nearest anions, and their means are over the cations. The mean bond length averages each kind of bond's median. The formation energy is from the elements' crystals and molecules, whose runs had their own cutoff and k-meshes, with no correction. The electrons' responses are plain r²SCAN's. The spectrum is of independent electrons on a finer mesh, with the empty bands raised by HSE06's shift. Tauc's line is fitted where α is 30,000 to 200,000 per cm, and no gap is given where it ends well below the cells' lowest transitions. The index is at 633 nm, from ε∞ in a finite field, with that spectrum's dispersion.", "check_against_measurements": {"summary": "Against measurements on dense films and bulk glasses of oxides and oxynitrides, this method's mean error, and its root-mean-square error in a change, were: density 1% low and 5% (45 cases); Young's modulus 18% low and 21% (29 cases); index 1% high and 3% (34 cases); dielectric constant κ 3% low and 37% (76 cases); Tauc gap 13% low and 23% (31 cases, and 1 with no value). Over amorphous materials of all sorts, they were 1% high and 2% for 50 bond lengths, and 1% high and 13% for 53 coordination numbers. No formation energy or thermal conductivity was compared.", "properties": {"density": {"bar": "met", "least_change_taken_as_resolved": "12%"}, "Young's modulus": {"bar": "missed, with an error in a change of 21% (23% among films), against a bar of 11% and 64% for predicting no change", "least_change_taken_as_resolved": "26%"}, "refractive index": {"bar": "missed, with an error in a change of 4.1% among films, against a bar of 3.5% and 19% for predicting no change", "least_change_taken_as_resolved": "7%"}, "dielectric constant κ": {"bar": "missed, with an error in a change of 37% (45% among films), against a bar of 15% and 90% for predicting no change", "least_change_taken_as_resolved": "57%"}, "Tauc gap": {"bar": "missed, with an error in a change of 23%, against a bar of 9% and 39% for predicting no change", "least_change_taken_as_resolved": "26%"}, "mean bond length": {"bar": "missed, with an error in a change of 2.7% among films, against a bar of 2% and 22% for predicting no change", "least_change_taken_as_resolved": "4%"}, "mean coordination number": {"bar": "missed, with an error in a change of 13% (15% among films), against a bar of 10% and 69% for predicting no change", "least_change_taken_as_resolved": "17%"}}}, "known_limit": "In the comparison with measurements, five of nine films with much La or Zr had a calculated κ of 1.6 to 1.8 times the measured one, though two of LaLuO₃ had a third too little. So a rise in κ that comes from adding either may not be real.", "atoms_in_the_cell": {"Al": 22, "O": 61, "Ti": 2, "Zr": 12}, "density_g_per_cm3": 4.146, "youngs_modulus_gpa": 161.428, "mean_coordination": 5.25, "mean_bond_length_angstrom": 1.95, "formation_energy_ev_per_atom": -3.364, "static_dielectric_constant": 16.01, "refractive_index": 1.928, "tauc_gap_ev": 4.41, "bulk_modulus_gpa": 128.175, "shear_modulus_gpa": 62.564, "electronic_dielectric_constant": 3.615, "hse06_gap_between_levels_at_gamma_ev": 4.289, "failures": [], "structure_from_the_learned_potential": {"cubic_cell_side_angstrom": 10.329, "positions_angstrom": {"Al": [[4.285, 8.261, 0.406], [8.134, 2.019, 4.597], [2.44, 0.871, 7.959], [5.357, 8.947, 3.04], [8.508, 6.3, 8.072], [4.881, 4.771, 8.096], [7.639, 3.267, 9.067], [9.226, 1.424, 10.24], [2.091, 4.869, 9.417], [5.699, 9.91, 5.783], [0.681, 5.255, 1.666], [7.474, 5.311, 5.687], [1.55, 2.622, 1.474], [2.134, 0.203, 0.622], [8.035, 0.544, 7.352], [5.759, 2.454, 6.487], [6.919, 1.46, 1.611], [4.951, 0.569, 9.7], [7.918, 5.373, 0.75], [3.124, 8.302, 7.794], [1.219, 7.683, 0.461], [1.965, 3.84, 4.342]], "O": [[10.005, 7.259, 7.714], [9.614, 1.155, 3.71], [5.357, 1.886, 0.487], [6.332, 9.86, 9.622], [9.693, 7.243, 5.013], [6.327, 4.81, 1.413], [7.381, 2.514, 3.023], [7.573, 7.024, 6.491], [2.944, 7.491, 1.238], [6.376, 8.821, 4.513], [9.847, 8.355, 10.262], [9.435, 2.664, 8.85], [3.741, 9.934, 0.248], [1.418, 1.937, 7.015], [9.493, 2.228, 5.788], [1.407, 0.526, 9.369], [0.22, 1.528, 1.122], [1.206, 4.813, 7.933], [2.378, 3.448, 0.157], [0.951, 9.664, 3.995], [5.744, 8.361, 1.397], [0.698, 6.883, 2.376], [9.587, 9.919, 6.579], [4.582, 3.619, 6.896], [7.048, 2.022, 7.747], [8.813, 8.833, 3.246], [8.343, 0.213, 1.296], [6.938, 3.328, 5.355], [4.569, 8.676, 6.569], [1.222, 9.325, 1.537], [2.038, 7.113, 4.772], [0.708, 4.503, 5.379], [1.885, 8.212, 9.189], [4.949, 1.177, 5.447], [8.137, 5.256, 4.017], [2.709, 1.393, 1.83], [4.603, 3.269, 2.654], [4.305, 7.455, 3.583], [8.881, 0.126, 8.974], [3.701, 9.756, 3.471], [4.116, 1.065, 8.273], [6.924, 9.418, 7.089], [7.803, 2.43, 0.317], [2.18, 2.06, 4.417], [5.903, 5.6, 4.829], [3.813, 5.14, 9.437], [2.001, 9.659, 7.091], [5.406, 6.202, 7.269], [9.321, 4.949, 1.735], [1.124, 5.873, 0.115], [1.417, 3.974, 2.607], [2.76, 6.736, 7.053], [7.507, 0.606, 5.479], [8.703, 4.852, 6.931], [7.942, 7.025, 1.403], [3.356, 4.787, 4.635], [4.501, 7.935, 9.007], [8.264, 5.041, 9.403], [5.969, 3.956, 9.227], [5.784, 0.462, 2.652], [7.422, 7.459, 9.005]], "Ti": [[5.992, 7.865, 7.856], [9.964, 10.147, 2.575]], "Zr": [[4.093, 6.443, 5.336], [6.264, 4.22, 3.412], [4.704, 3.759, 0.523], [0.898, 6.328, 6.258], [10.289, 3.413, 7.215], [9.102, 6.722, 3.07], [4.053, 1.373, 3.459], [8.281, 8.697, 5.412], [7.69, 8.79, 0.286], [0.714, 0.842, 5.337], [2.37, 8.198, 3.171], [0.196, 9.168, 8.461]]}}, "structure_relaxed_by_dft": {"cubic_cell_side_angstrom": 10.34, "positions_angstrom": {"Al": [[4.292, 8.263, 0.401], [8.148, 2.013, 4.592], [2.436, 0.886, 7.983], [5.355, 8.95, 3.046], [8.514, 6.322, 8.087], [4.873, 4.753, 8.109], [7.639, 3.266, 9.077], [9.24, 1.435, 10.245], [2.084, 4.868, 9.429], [5.733, 9.936, 5.79], [0.699, 5.256, 1.661], [7.486, 5.349, 5.681], [1.53, 2.614, 1.481], [2.151, 0.186, 0.628], [8.069, 0.565, 7.334], [5.776, 2.467, 6.477], [6.922, 1.429, 1.598], [4.958, 0.582, 9.735], [7.935, 5.358, 0.763], [3.131, 8.321, 7.802], [1.218, 7.696, 0.449], [1.955, 3.837, 4.341]], "O": [[10.014, 7.271, 7.722], [9.631, 1.174, 3.725], [5.331, 1.894, 0.525], [6.388, 9.961, 9.73], [9.706, 7.252, 5.012], [6.361, 4.775, 1.423], [7.384, 2.481, 3.018], [7.575, 7.047, 6.495], [2.936, 7.524, 1.237], [6.385, 8.831, 4.515], [9.86, 8.372, 10.258], [9.45, 2.705, 8.886], [3.762, 9.941, 0.272], [1.406, 1.936, 7.032], [9.47, 2.196, 5.839], [1.415, 0.535, 9.399], [0.197, 1.52, 1.147], [1.203, 4.822, 7.939], [2.331, 3.447, 0.156], [0.958, 9.689, 3.988], [5.746, 8.341, 1.403], [0.706, 6.877, 2.391], [9.602, 9.916, 6.565], [4.583, 3.612, 6.895], [7.072, 2.039, 7.732], [8.833, 8.849, 3.243], [8.373, 0.198, 1.303], [6.959, 3.318, 5.344], [4.6, 8.683, 6.571], [1.209, 9.336, 1.534], [2.027, 7.123, 4.781], [0.699, 4.494, 5.384], [1.899, 8.243, 9.2], [4.973, 1.18, 5.443], [8.142, 5.27, 4.011], [2.696, 1.389, 1.832], [4.604, 3.272, 2.67], [4.301, 7.47, 3.591], [8.931, 0.17, 8.947], [3.697, 9.768, 3.458], [4.114, 1.054, 8.307], [6.94, 9.445, 7.114], [7.792, 2.405, 0.308], [2.178, 2.061, 4.424], [5.902, 5.589, 4.836], [3.81, 5.133, 9.453], [2.011, 9.683, 7.11], [5.409, 6.181, 7.28], [9.349, 4.939, 1.728], [1.134, 5.895, 0.114], [1.418, 3.969, 2.613], [2.761, 6.758, 7.058], [7.518, 0.589, 5.464], [8.704, 4.876, 6.933], [7.952, 7.015, 1.404], [3.344, 4.79, 4.619], [4.532, 7.974, 9.007], [8.239, 5.061, 9.41], [5.962, 3.932, 9.238], [5.787, 0.436, 2.639], [7.423, 7.503, 9.0]], "Ti": [[5.996, 7.855, 7.815], [9.976, 10.181, 2.565]], "Zr": [[4.088, 6.431, 5.333], [6.275, 4.196, 3.425], [4.711, 3.767, 0.537], [0.889, 6.329, 6.264], [10.293, 3.417, 7.227], [9.12, 6.728, 3.075], [4.061, 1.371, 3.45], [8.3, 8.72, 5.392], [7.688, 8.781, 0.31], [0.714, 0.846, 5.34], [2.366, 8.207, 3.177], [0.194, 9.189, 8.466]]}}, "run_times": ["melt and quench on the learned potential PET-MAD-S 1.6 (with VASP's single points, to correct its pressure), 6 runs (97 to 102 atoms): 6,139 to 10,483 s each on 4 vCPUs (AMD EPYC).", "r²SCAN+rVV10 relaxation in VASP, 6 runs (97 to 102 atoms): 316 to 1,600 s each on 16 vCPUs (AMD EPYC).", "r²SCAN response to a field in VASP, 4 runs (97 to 102 atoms): 1,303 to 3,072 s each on 16 vCPUs (AMD EPYC).", "r²SCAN+rVV10 force constants in VASP, 4 runs (97 to 102 atoms): 624 to 908 s each on 16 vCPUs (AMD EPYC).", "r²SCAN+rVV10 elastic constants in VASP, 6 runs (97 to 102 atoms): 801 to 2,696 s each on 16 vCPUs (AMD EPYC, Intel Xeon).", "HSE06 levels in VASP, 4 runs (97 to 102 atoms): 137 to 281 s each on 16 vCPUs (AMD EPYC).", "r²SCAN optical spectrum in VASP, 4 runs (97 to 102 atoms): 641 to 1,124 s each on 16 vCPUs (AMD EPYC)."]}